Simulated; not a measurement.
{"molecule": "ZrI2", "what": "The cross section and rate for the ionisation of zirconium diiodide by electrons, with its polarisability, in the gas", "formula": "I2Zr", "about": "Each species is calculated as one molecule in vacuum, in its lowest form found. Molecules are chosen to fill series, and some have never been made.", "series": ["The ions of MI2, in the gas", "The ions of ZrX2, in the gas", "The ions of ZrCl₂₋ₙIₙ, in the gas", "The ions of ZrIₙ, in the gas"], "method": {"structure": "The lowest form found of the neutral, a triplet, from starts that the learned potential OrbMol-v2 proposed. It was relaxed in ωB97X-D3(BJ), in PySCF.", "cross_section": "The binary-encounter-Bethe (BEB) model of Kim and Rudd (Phys. Rev. A 50, 3954), a formula with no fitted constant, on the binding and kinetic energies of Hartree–Fock orbitals from PySCF 2.15.1. Those are in def2-TZVP. The level with the largest share (98%) of the orbital that ωB97X-D3(BJ)'s ion lacks is moved to ωB97M-V's vertical ionisation energy, as is any that lies above that, and the others keep Hartree–Fock's energies, which are often too deep. The rates depend strongly on those levels, so they're rougher than the peak. It's the total over all the ions that a collision gives, but leaves out excitation followed by autoionisation. Orbitals of like energies are listed together. Atoms beyond Ne have that basis uncontracted, and SBKJC core potentials, after Huo and Kim (Chem. Phys. Lett. 319, 576). Ionisation from those cores is left out.", "on_G₀W₀'s_levels": "The same sum, on ωB97X-D3(BJ)'s orbitals in that basis, with their binding energies from PySCF's G₀W₀ (density-fitted, by analytic continuation), and with no level moved. Each estimates a band of the photoelectron spectrum, without spin–orbit coupling, though beyond about 20 eV a real band often breaks up into satellites. Levels that DFT puts deeper than 40 eV only keep DFT's energies, and are marked so. A level's make-up is Löwdin's, in the free atoms' orbitals. Each spin has levels of its own, which only roughly stand for the ion's multiplets.", "dipole_and_polarisability": "ωB97M-V without its VV10 term, in PySCF, with all electrons in x2c-TZVPPall and diffuse functions. The polarisability is the electronic part alone, from the dipole in small static fields."}, "checks_against_measurements": ["On 1 measured peak cross section of a transition metal's compound, BEB on Hartree–Fock's levels is off by 0.30 Å² (2.0%), but that is too few to judge. BEB on G₀W₀'s levels is off by 9.7%.", "The rates, and the cross sections away from the peak, aren't checked.", "On 23 measured first photoelectron bands of transition metals' compounds (mostly closed shells), G₀W₀ is off by a mean of 0.25 eV (2.6%) and at most 0.7 eV, which passes the limit of 5% that was set beforehand. Their deeper levels aren't checked.", "On 16 measured polarisabilities (of hydrides, halides, three metallocenes and OsO4), ωB97M-V is off by a mean of 0.31 Å³ (3.6%), which passes the limit of 6% that was set beforehand, as do its trends. It had no case like this one, so this counts as unchecked."], "vertical_ionisation_energy_eV": {"ωB97M-V": 7.3, "PBE0-D3(BJ)": 7.31, "r²SCAN-D4": 7.34, "B2GP-PLYP-D3(BJ)": 7.27, "CCSD(T)": 7.34}, "Hartree–Fock_orbitals_[binding_eV,kinetic_eV,electrons]": [[8.3, 22.3, 1, "moved to the ionisation energy"], [9.7, 31.3, 1], [10.4, 12.9, 6], [10.5, 20.0, 1], [10.6, 12.8, 1], [10.8, 15.7, 2], [12.1, 15.1, 1], [12.4, 17.5, 1], [23.8, 11.1, 3], [24.2, 10.5, 1], [40.7, 41.3, 3], [43.1, 40.5, 3], [68.4, 27.8, 1], [70.1, 27.4, 1]], "BEB_cross_section_Å²": {"8 eV": 0.121, "10 eV": 0.497, "12 eV": 2.27, "15 eV": 5.62, "20 eV": 9.62, "30 eV": 13.6, "50 eV": 15.6, "70 eV": 15.3, "100 eV": 13.9, "200 eV": 10.2, "500 eV": 5.61, "1000 eV": 3.31}, "its_peak": {"eV": 54, "Å²": 15.6}, "BEB_rate_coefficient_for_Maxwellian_electrons_m³_per_s": {"kT = 2 eV": {"value": 1.2e-15, "with_the_methods'_highest_and_lowest_ionisation_energies": [1.1e-15, 1.2e-15]}, "kT = 3 eV": {"value": 7.3e-15, "with_the_methods'_highest_and_lowest_ionisation_energies": [7.3e-15, 7.4e-15]}, "kT = 5 eV": {"value": 3.7e-14, "with_the_methods'_highest_and_lowest_ionisation_energies": [3.7e-14, 3.7e-14]}, "kT = 10 eV": {"value": 1.5e-13, "with_the_methods'_highest_and_lowest_ionisation_energies": [1.5e-13, 1.5e-13]}}, "on_G₀W₀'s_levels": {"G₀W₀_levels_[binding_eV,kinetic_eV,electrons,make-up]": [[7.6, 23.3, 1, "49% Zr 4d, 43% Zr 5s"], [7.9, 37.4, 1, "92% Zr 4d"], [10.0, 13.0, 4, "96% I 5p"], [10.2, 13.8, 4, "90% I 5p"], [10.4, 15.7, 2, "85% I 5p"], [11.6, 16.4, 2, "74% I 5p"], [20.6, 11.2, 4, "91% I 5s"], [36.9, 41.1, 3, "99% Zr 4p"], [38.1, 40.7, 3, "99% Zr 4p"], [61.4, 27.8, 2, "99% Zr 4s", "DFT's"]], "BEB_cross_section_Å²": {"8 eV": 0.0759, "10 eV": 0.612, "12 eV": 2.95, "15 eV": 6.56, "20 eV": 10.7, "30 eV": 15.1, "50 eV": 17.1, "70 eV": 16.6, "100 eV": 15.1, "200 eV": 11.0, "500 eV": 6.03, "1000 eV": 3.56}, "its_peak": {"eV": 52, "Å²": 17.1}, "BEB_rate_coefficient_for_Maxwellian_electrons_m³_per_s": {"kT = 2 eV": 1.4e-15, "kT = 3 eV": 8.7e-15, "kT = 5 eV": 4.3e-14, "kT = 10 eV": 1.7e-13}, "agreement": "Its first level, at 7.56 eV, is 3% above ωB97M-V's vertical ionisation energy without its spin–orbit shift. Its peak is 9% above that on Hartree–Fock's levels, and its rate at kT = 3 eV is 18% above theirs."}, "in_ωB97M-V": {"dipole_moment_D": 1.31, "mean_polarisability_Å³": 19.2}, "atoms_in_ωB97X-D3(BJ)_Å": "Zr 0.000 0.000 0.000; I -2.449 0.002 1.086; I 1.974 -1.013 -1.500", "run_times": ["ωB97X-D3(BJ) relaxations of a neutral species, with its vibrations, and its single points in four functionals and with spin–orbit coupling, and its ions at that structure, its Hartree–Fock orbitals and its dipole in small fields, in PySCF (3 atoms): 1,206 s on 4 vCPUs (AMD EPYC).", "ωB97X-D3(BJ) single points of a neutral and its cation, with the neutral's Hartree–Fock orbitals and G0W0 levels, in PySCF (3 atoms): 66 s on 4 vCPUs (Intel Xeon)."]}